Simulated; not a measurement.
{"formula": "Rb3TlIn2O6", "space_group": "C2/m", "property": "Bader charges", "method": {"name": "r²SCAN, with Bader's analysis of the density", "program": "our DFT code", "known_error": "In our tests on over 100 crystals, our DFT code's and VASP's mean charges of an element differed by 0.01 e in the median, and by about 0.3 e at most, in perchlorates, where our DFT code's match a calculation with all the electrons."}, "notes": ["A Bader charge is not an oxidation state: in a salt it's usually smaller, and in an alloy it also counts how the atoms share the space.", "Our own script averages the atoms' charges, and gives any maximum of the density on a bond between two like atoms of a non-metal or metalloid to those atoms.", "The values leave out spin–orbit coupling.", "The remaining notes are on the crystal's structure and ground state.", "The gap of an oxide of Zn, Cd, In or tetravalent Sn in r²SCAN is often half the real one."], "values": {"mean_charges_e": {"Rb": 0.82, "Tl": 1.49, "In": 1.87, "O": -1.28}, "mean_basin_volumes_Å3": {"Rb": 21.6, "Tl": 16.5, "In": 12.5, "O": 14.2}}, "structure": {"cell": {"a": 5.872, "b": 10.173, "c": 6.693, "beta": 107}, "sites": [["Rb", "2a", 0, 0, 0], ["Rb", "4g", 0, 0.3351, 0], ["Tl", "2d", 0, 0.5, 0.5], ["In", "4h", 0, 0.1668, 0.5], ["O", "4i", 0.214, 0, 0.6774], ["O", "8j", 0.2322, 0.3272, 0.6783]], "relaxed_in": "r²SCAN", "starting_structure": "a calculated one from the Alexandria database"}, "ground_state": {"method": "r²SCAN", "program": "our DFT code", "energy_above_hull_meV_per_atom": 2, "magnetic_order": "none"}, "run_times": {"this_property": ["Our DFT code, r²SCAN single point with Bader charges (12 atoms, 245 k-points): 39 s on 4 vCPUs (Intel Xeon)."]}}